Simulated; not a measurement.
{"formula": "NiCu5Zn6", "space_group": "Cmmm", "property": "optical response and colour of a metal", "method": {"name": "r²SCAN", "program": "dft", "known_error": "In our tests on 21 metals, its reflectance near 633 nm missed the measured one by 4 percentage points in the median, but by 19 to 28 in copper, TiN and AuAl₂, and in an earlier test by 38 in VN."}, "notes": ["The spectrum is that of independent particles, without local fields or spin–orbit coupling. The free electrons' damping isn't calculated, but taken as 0.1 eV. The transitions between bands are smeared by 0.1 eV, and their lifetimes, which would smooth peaks and dips, are left out.", "A reflectance is a flat surface's at normal incidence, and the colour is that of its mirror reflection in daylight. They and ε are means over polarisations. The film is free-standing and has that mean ε, and the sunlight is AM1.5G. The sphere is far smaller than the wavelength, and a value for a range is a mean over photon energy. The dip is the lowest clear local minimum from 390 to 750 nm, and its place is only rough.", "r²SCAN puts the filled d bands of Cu too high, so any transitions from them begin too low, in a true metal by some tenths of an eV.", "The lowest plasmon is taken as the first energy at which ε₁ rises through zero with an ε₂ under 2, or under 5 if that zero is sharp. The strongest peak of energy loss can lie far higher. Over 8 eV ε₁ often grazes zero, so the plasmon can be many eV wide, and another zero could have counted. Its energy hasn't been tested against measurement."], "caution": "The crystal's structure or ground state is in some doubt; see the notes after the results.", "values": {"unscreened_plasma_energy_of_free_electrons_eV": 8.22, "least_unscreened_plasma_energy_over_polarisations_eV": 7.91, "polarisation_of_plasmon_and_onset": "none, as they are those of the mean ε", "lowest_plasmon_eV": 13.5, "interband_onset_eV": null, "reflectance_percent": {"450 nm": 34, "550 nm": 72, "633 nm": 77, "650 nm": 79}, "permittivity_at_633_nm": {"ε1": -12, "ε2": 7.4}, "dip_in_reflectance": {"wavelength_nm": 440, "reflectance_percent": 32}, "interband_ε2": {"0.5 eV": 56, "0.75 eV": 15, "1 eV": 7.6, "1.25 eV": 4.8, "1.5 eV": 4.0, "2 eV": 6.7, "3 eV": 9.2, "5 eV": 6.8}, "plasmonic_quality_−ε1/ε2_at_633_nm": 1.7, "colour_CIELAB": {"L*": 87, "a*": -7, "b*": 29, "C*": 30}, "sunlight_absorbed_by_an_opaque_piece_percent": 21, "daylight_through_a_10_nm_film_percent": 45, "width_of_hyperbolic_range_eV": 0.0, "absorption_of_a_small_sphere_in_water_um2_per_um3": {"400 to 700 nm": 29, "700 to 1350 nm": 1.4}, "mean_interband_ε2_from_800_to_2500_nm": 12}, "structure": {"cell": {"a": 4.131, "b": 12.415, "c": 5.75}, "sites": [["Ni", "2a", 0, 0, 0], ["Cu", "2d", 0, 0, 0.5], ["Cu", "4i", 0, 0.3329, 0], ["Cu", "4j", 0, 0.3311, 0.5], ["Zn", "4l", 0, 0.5, 0.2465], ["Zn", "8n", 0, 0.1641, 0.2472]], "relaxed_in": "r²SCAN", "starting_structure": "a calculated one from the Alexandria database"}, "ground_state": {"method": "r²SCAN", "program": "dft", "energy_above_hull_meV_per_atom": 6, "magnetic_order": "none"}, "notes_on_the_results": {"notes": ["The free electrons' plasma energy is 8.22 eV (8.4 along a, 7.9 along b and 8.3 along c). The mean ε₁ first rises through zero at 2.78 eV, but with an ε₂ of 5.6 that is too damped to count as a plasmon. The lowest zero that is sharp, or has little loss, is the plasmon at 13.50 eV. By axis, the lowest plasmons are: none under 8 eV (a zero at 2.78 eV is too damped) along a, none under 8 eV (a zero at 2.75 eV is too damped) along b and 2.80 eV along c.", "Up to 8 eV, the mean ε₂ of the transitions between bands has local peaks of 6.7 at 2.0 eV and 11 at 3.3 eV. It is already over 1 at 0.3 eV, the lowest energy that is looked at, so no onset is given. A clear window, in which it stays under 1 just above the plasmon, is looked for only where the plasmon lies under 5 eV.", "At 633 nm, depending on the polarisation, it reflects 77% along a, 79% along b and 76% along c, a contrast of 3 points.", "Between 0.5 and 5 eV, a small sphere of it in water absorbs with its most prominent peak at 2.60 eV, where its cross-section for each volume is 60 μm² per μm³ and ε is −4.3 + 4.4i for the polarisation that absorbs most. By 5 eV that cross-section has risen further, to 77. The sphere's plasmon needs ε₁ near −3.5 and a small ε₂.", "From 3.17 eV to 3.27 eV, ε₁ is negative for one polarisation and positive for another. But to count as hyperbolic it has to be larger in size than ε₂ in both, and no such range is 0.05 eV wide. Within that stretch it comes nearest at 3.22 eV, where ε is −0.28 + 12i along a, −0.59 + 12i along b and 0.55 + 11i along c.", "The remaining notes are on the crystal's structure and ground state.", "The crystal's relaxation moved far from the starting structure.", "The crystal's relaxation began in space group C2/m with 12 atoms in the primitive cell, and ended within 0.03 Å of the higher symmetry of space group Cmmm."]}, "run_times": {"this_property": ["r²SCAN single point with independent-particle optics (12 atoms, 432 k-points, 216-point k-mesh for the optics, 148 bands, k·p interpolation between the k-points): 2.8 min on 4 vCPUs (Intel Xeon)."]}}